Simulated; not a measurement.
{"formula": "Y2NBr3", "space_group": "C2/m", "property": "Bader charges", "method": {"name": "r²SCAN+rVV10, with Bader's analysis of the density", "program": "our DFT code", "known_error": "In our tests on over 100 crystals, our DFT code's and VASP's mean charges of an element differed by 0.01 e in the median, and by about 0.3 e at most, in perchlorates, where our DFT code's match a calculation with all the electrons."}, "notes": ["Sites are numbered by element in the order of the structure's list, and are given only where an element's atoms differ by 0.05 e or more.", "A Bader charge is not an oxidation state: in a salt it's usually smaller, and in an alloy it also counts how the atoms share the space.", "Our own script averages the atoms' charges, and gives any maximum of the density on a bond between two like atoms of a non-metal or metalloid to those atoms.", "The remaining notes are on the crystal's structure and ground state.", "The gap of a halide in r²SCAN+rVV10 is typically 25 to 35% too narrow, by our tests."], "caution": "The crystal's structure or ground state is in some doubt; see the notes after the results.", "structure": {"cell": {"a": 16.875, "b": 3.85, "c": 10.997, "beta": 121.34}, "sites": [["Y", "4i", 0.0806, 0, 0.4554], ["Y", "4i", 0.3661, 0, 0.2137], ["N", "4i", 0.0738, 0, 0.6539], ["Br", "4i", 0.1629, 0, 0.015], ["Br", "4i", 0.2752, 0, 0.3829], ["Br", "4i", 0.4517, 0, 0.761]], "relaxed_in": "r²SCAN+rVV10", "starting_structure": "a calculated one, made by putting other elements into a structure from the Materials Project or the Crystallography Open Database and relaxing it with the learned potential PET-OMat"}, "values": {"mean_charges_e": {"Y": 2.03, "N": -1.86, "Br": -0.73}, "charges_of_unlike_sites_e": {"Y1": 1.99, "Y2": 2.06}, "mean_basin_volumes_Å3": {"Y": 14.5, "N": 18.1, "Br": 34.9}}, "ground_state": {"method": "r²SCAN+rVV10", "program": "our DFT code", "energy_above_hull_meV_per_atom": 9, "magnetic_order": "none"}, "notes_on_the_results": {"notes": ["The remaining notes are on the crystal's structure and ground state.", "The crystal lies 9 meV per atom above another structure of this formula, one built by analogy with a form of Gd₂NBr₃, in space group P-1."]}, "run_times": {"this_property": ["Our DFT code, r²SCAN+rVV10 single point with Bader charges (12 atoms, 144 k-points): 9 s on 16 vCPUs (AMD EPYC)."]}}